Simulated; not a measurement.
{"formula": "Rb2Li2NpTe4", "space_group": "C2/m", "property": "Mössbauer parameters", "of": {"nucleus": "237Np"}, "method": {"name": "r²SCAN+rVV10", "program": "dft", "known_error": "In our tests its isomer shifts missed 6 measured ones by 6 mm/s on average, of a range of 92."}, "notes": ["The parameters are for atoms at rest. They are calculated with harder PAW data than usual. Velocities are for the γ ray of 59.54 keV. The coupling is eQVzz, for the ground level's tabulated quadrupole moment Q of +3886 mb (Stone, IAEA, INDC(NDS)-0833, 2021).", "The isomer shift is against NpAl₂, from the density at the nucleus by a straight line that is fitted to the measured shifts of 6 sites. So few sites, of which only one is in a metal, make the known error itself unsure. The one of Np(VI) was missed by 16 mm/s when it was left out of the fit. We haven't compared this nucleus's calculated couplings with measured ones.", "Spin–orbit coupling is left out, which can move the gradients at and beside Np and Te. In our tests it moved some heavy elements' by next to nothing, and Bi's in Bi₂Se₃ by over half.", "The gradients are those of the magnetic state, whose order, uneven filling of the orbitals or slight distortion can give a site a gradient or an asymmetry that the structure's symmetry forbids.", "The remaining notes are on the crystal's structure and ground state.", "A partly filled 5f shell has several states in r²SCAN, and a calculation can end in one that is up to 0.1 eV per atom above the lowest, with another gap and another ranking of the magnetic orders.", "The ground state's moments on neptunium are the spins alone, without the orbital moments that spin–orbit coupling brings. The real moments on neptunium, and their order, may be quite different, or they may vanish.", "With moments on an open 5f shell, the gap in r²SCAN+rVV10 was typically one to two thirds of HSE06's in our tests, both without spin–orbit coupling, which may narrow them.", "With spin–orbit coupling a gap in r²SCAN+rVV10 is usually too narrow, so it needn't be nearer the real one than the gap without.", "r²SCAN+rVV10 can choose the wrong magnetic order, or give one to a crystal that really has none."], "values": {"sites": {"Np": {"isomer_shift_mm_per_s": 5, "quadrupole_coupling_mm_per_s": null}}}, "structure": {"cell": {"a": 16.539, "b": 4.556, "c": 8.437, "beta": 109.84}, "sites": [["Rb", "4i", 0.1368, 0, 0.5648], ["Li", "4i", 0.3178, 0, 0.0123], ["Np", "2a", 0, 0, 0], ["Te", "4i", 0.1946, 0, 0.1765], ["Te", "4i", 0.4845, 0, 0.2359]], "relaxed_in": "r²SCAN+rVV10", "starting_structure": "a calculated one from the Alexandria database"}, "ground_state": {"method": "r²SCAN+rVV10", "program": "dft", "energy_above_hull_meV_per_atom": 2, "magnetic_order": "antiferromagnetic"}, "notes_on_the_results": {"notes": ["At Np the calculation gives a quadrupole coupling eQVzz of +13.64 mm/s, from Vzz = +6.97 along c and η = 0.07, with Vzz in 10²¹ V/m².", "No quadrupole coupling is given as a value, since the f shell may be partly filled, and this calculation can't be relied on for which of its orbitals are filled.", "No hyperfine field is given, since at Np it usually comes mostly from the 5f electrons' orbital moment, which needs spin–orbit coupling."]}, "run_times": {"this_property": ["r²SCAN+rVV10 single point with electric field gradients (18 atoms, 64 k-points, spin-polarised, 800 eV cutoff): 11 min on 32 vCPUs (Intel Xeon)."]}}